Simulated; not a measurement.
{"formula": "Sr3GaAlGe2", "space_group": "Imm2", "property": "plasma frequency and Fermi velocity", "method": {"name": "r²SCAN", "program": "The DFT code and BoltzTraP2 26.3.1", "known_error": "In our tests on 28 metals, its plasma frequencies missed the measured ones by 13% in the median and were mostly too high, most of all in the magnets Fe and FeSn, at 1.7 and 2.6 times the measured."}, "notes": ["BoltzTraP2 interpolated the bands from 477 irreducible k-points. The sums over the Fermi surface are at 300 K, without spin–orbit coupling. The plasma frequency is Drude's, unscreened. All electrons are taken to have one mean free path λ, which isn't calculated. Correlations that make electrons heavier are left out."], "structure": {"cell": {"a": 4.222, "b": 4.835, "c": 19.098}, "sites": [["Sr", "2a", 0, 0, 0], ["Sr", "2a", 0, 0, 0.3667], ["Sr", "2b", 0, 0.5, 0.6798], ["Ga", "2b", 0, 0.5, 0.1176], ["Al", "2b", 0, 0.5, 0.2474], ["Ge", "2a", 0, 0, 0.5421], ["Ge", "2a", 0, 0, 0.8218]], "relaxed_in": "r²SCAN", "starting_structure": "a calculated one from the Open Quantum Materials Database"}, "values": {"plasma_frequency_eV": 2.37, "rms_fermi_velocity_1e5_m_per_s": 4.72, "resistivity_times_mean_free_path_1e-16_ohm_m2": 43.5, "lowest_plasma_frequency_eV": 0.83, "highest_plasma_frequency_eV": 3.0, "resistivity_times_mean_free_path_along_best_axis_1e-16_ohm_m2": 25.4, "resistivity_times_mean_free_path_along_worst_axis_1e-16_ohm_m2": 368}, "ground_state": {"method": "r²SCAN", "program": "dft", "energy_above_hull_meV_per_atom": 0, "magnetic_order": "none"}, "notes_on_the_results": {"notes": ["The plasma frequency is 3.00 eV along a, 2.67 along b and 0.83 along c, with a root mean square of 2.37. On their own k-mesh, these sums have 0.27 states per eV and atom at the Fermi level.", "The resistivity times λ is 25.4 × 10⁻¹⁶ Ω m² along a, 37.1 along b and 368 along c, with a harmonic mean of 43.5."]}, "run_times": {"this_property": ["r²SCAN single point with band energies (7 atoms, 243 k-points, bands at 76 k-points): 21 s on 4 vCPUs (AMD EPYC).", "r²SCAN single point with band energies, 4 runs (7 atoms, 243 k-points): from 10 s (bands at 186 k-points) to 15 s (bands at 320 k-points) on 16 vCPUs (AMD EPYC), summing to 52 s.", "BoltzTraP2, band interpolation and Boltzmann transport, 3 runs (7 atoms, 3 bands): from 4 s (76 irreducible k-points) to 5 s (477 irreducible k-points) on 4 vCPUs (AMD EPYC), summing to 13 s.", "Together these used 16 vCPU-minutes."]}}